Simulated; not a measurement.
{"formula": "Zr6Ru7Ga16", "space_group": "Fm-3m", "property": "vacancy", "of": {"defect": "Ru vacancy", "site": ["Ru", "4a", 0, 0, 0], "charge": 0}, "method": {"name": "r²SCAN supercell, relaxed in a fixed cell", "program": "dft", "known_error": "In 25 pure metals the vacancy's energy was 0.3 eV from the measured one on average and up to 1.1 eV off; no alloy or metallic compound was checked, and of magnetic compounds only two oxides, whose O vacancies were 0.3 and 0.9 eV too high."}, "notes": ["It is in a supercell of 58 atoms that repeats every 8.7 Å.", "In the compound the chemical potential of Ru is at most its element's, and wherever it is lower, the vacancy costs less by as much.", "An element's sites are numbered in the order in which the structure lists them."], "values": {"formation_energy_with_its_atom_put_in_its_element_eV": 0.93, "the_same_with_no_atom_moved_eV": 1.23, "element_as": "hcp Ru (space group P6_3/mmc)", "change_of_net_moment_muB": 0.0}, "structure": {"cell": {"a": 12.322}, "sites": [["Zr", "24e", 0.2833, 0, 0], ["Ru", "4a", 0, 0, 0], ["Ru", "24d", 0, 0.25, 0.25], ["Ga", "32f", 0.1238, 0.1238, 0.1238], ["Ga", "32f", 0.3445, 0.3445, 0.3445]], "relaxed_in": "r²SCAN", "starting_structure": "a calculated one from the Materials Project"}, "ground_state": {"method": "r²SCAN", "program": "dft", "energy_above_hull_meV_per_atom": 64, "magnetic_order": "none"}, "notes_on_the_results": {"notes": ["Of the sites that DFT relaxed, the cheapest is Ru1.", "Relaxing moves the nearest atoms: 8 Ga by 0.03 Å inwards.", "A learned potential (PET-OMat) gave DFT its first guesses, and found no other low minimum by pushing the atoms around this vacancy. Also relaxed: Ru2, 0.35 eV higher (its largest move is Zr's 0.37 Å and its shortest new contact is Ga–Ga at 3.41 Å). That comparison is only on the relaxation's coarser k-points."]}, "run_times": {"this_property": ["The learned potential PET-OMat, relaxations of a supercell with a vacancy (57 atoms, 2 defect positions): 46 s on 16 vCPUs (AMD EPYC).", "r²SCAN relaxation in a fixed cell, 4 runs (25 k-points): from 22 s (57 atoms, 4 steps) to 56 s (57 atoms, 7 steps) on 16 vCPUs (Intel Xeon), summing to 2.5 min.", "r²SCAN single point, 10 runs: from 9 s (57 atoms, 25 k-points) to 97 s (57 atoms, 200 k-points) on 16 vCPUs, summing to 8.7 min.", "r²SCAN single point (29 atoms, 50 k-points): 28 s on 4 vCPUs (Intel Xeon).", "Together these used 3.2 vCPU-hours.", "Its runs, timed or not, include those on the perfect crystal, but not any shared ones behind its element's energy."]}}